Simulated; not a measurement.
{"formula": "Sc3RhAl3Ge2", "space_group": "P-62m", "property": "Bader charges", "method": {"name": "r²SCAN, with Bader's analysis of the density", "program": "our DFT code", "known_error": "In our tests on over 100 crystals, our DFT code's and VASP's mean charges of an element differed by 0.01 e in the median, and by about 0.3 e at most, in perchlorates, where our DFT code's match a calculation with all the electrons."}, "notes": ["A Bader charge is not an oxidation state: in a salt it's usually smaller, and in an alloy it also counts how the atoms share the space.", "Our own script averages the atoms' charges, and gives any maximum of the density on a bond between two like atoms of a non-metal or metalloid to those atoms.", "Electrons between the atoms, as in an electride, count as an atom's unless the density has a maximum there."], "structure": {"cell": {"a": 6.657, "c": 4.064}, "sites": [["Sc", "3f", 0.415, 0, 0], ["Rh", "1a", 0, 0, 0], ["Al", "3g", 0.7635, 0, 0.5], ["Ge", "2d", "1/3", "2/3", 0.5]], "relaxed_in": "r²SCAN", "starting_structure": "a calculated one from the Open Quantum Materials Database"}, "values": {"mean_charges_e": {"Sc": 1.52, "Rh": -3.9, "Al": 1.41, "Ge": -2.45}, "mean_basin_volumes_Å3": {"Sc": 11.5, "Rh": 33.5, "Al": 9.5, "Ge": 29.6}}, "ground_state": {"method": "r²SCAN", "program": "our DFT code", "energy_above_hull_meV_per_atom": 0, "magnetic_order": "none"}, "run_times": {"this_property": ["Our DFT code, r²SCAN single point with Bader charges (9 atoms, 768 k-points): 34 s on 4 vCPUs (AMD EPYC)."]}}